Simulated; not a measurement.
{"formula": "ZrNbFe4", "space_group": "F-43m", "property": "orbital make-up of the electronic states", "method": {"name": "r²SCAN, with Löwdin's projections of the states", "program": "our DFT code", "known_error": "In our tests on 61 crystals, our DFT code and VASP agreed within 0.05 eV on a centre and 1 point on a share nine times in ten, but another choice of orbitals often changes a share by 10 to 60% of itself, and typically moves a centre by 0.1 eV, or by 0.3 for an early metal's d and 0.7 for a metal's p."}, "notes": ["Our DFT code projects the states on free atoms' orbitals, made orthogonal by Löwdin's method, and our own script averages over energy, so counts and shares are approximate.", "A shell's centre is the mean energy of the middle 80% of its filled states, over all its element's atoms, and its marks are the means around their 10% and 90% points. Its count includes its share of the bonds, so a formally empty shell has one too.", "Energies are from the Fermi level, and states are counted down to −12 eV, or −17 for Zr 4d and Nb 4d. A shell may have gaps between its marks, so its centre is a mean and needn't be a level. Weight in a distant band can pull a mark far out, and the centre too.", "Densities of states are of both spins, and are converged to about 5%, except beside narrow peaks and in dips. Those at the Fermi level are averaged over about 0.1 eV, so beside a steep edge they take in its tail.", "The rest of the states lies in shells that aren't named, such as most elements' outer s, or in no orbital, as between the atoms. Most metals' empty p shells aren't projected on, so their neighbours' counts and shares take in part of that weight.", "The remaining notes are on the crystal's structure and ground state.", "r²SCAN puts the magnetic metals Cr, Fe and Co too low in energy beside many of their compounds, so one that has been made can seem unstable, most of all where that element is among its competing phases.", "r²SCAN can give a metal moments that are too large, or that the real one lacks, and can choose the wrong order."], "caution": "The crystal's structure or ground state is in some doubt; see the notes after the results.", "structure": {"cell": {"a": 6.999}, "sites": [["Zr", "4a", 0, 0, 0], ["Nb", "4c", 0.25, 0.25, 0.25], ["Fe", "16e", 0.6248, 0.6248, 0.6248]], "relaxed_in": "r²SCAN", "starting_structure": "a calculated one from the Materials Project"}, "values": {"filled_shells": {"Zr 4d": {"electrons_per_atom": 3.2, "centre_eV": -2.49, "lower_mark_eV": -4.7, "upper_mark_eV": -0.7}, "Nb 4d": {"electrons_per_atom": 4.3, "centre_eV": -2.5, "lower_mark_eV": -4.5, "upper_mark_eV": -0.6}, "Fe 3d": {"electrons_per_atom": 6.7, "centre_eV": -2.68, "lower_mark_eV": -4.4, "upper_mark_eV": -1.0}}, "states_at_the_fermi_level_per_eV_per_atom": 0.84, "mean_states_per_eV_per_atom_in_ranges_from_the_fermi_level": {"−1.5 to 0 eV": 1.01, "−0.3 to 0 eV": 0.7, "0 to 0.3 eV": 0.97, "0 to 1.5 eV": 1.14}, "shares_at_the_fermi_level_percent": {"Fe 3d": 44, "Nb 4d": 28, "Zr 4d": 15, "the rest": 12}, "states_at_the_fermi_level_per_eV_per_atom_of_its_element": {"Zr 4d": 0.76, "Nb 4d": 1.43, "Fe 3d": 0.56}}, "ground_state": {"method": "r²SCAN", "program": "our DFT code", "energy_above_hull_meV_per_atom": 28, "magnetic_order": "ferrimagnetic"}, "notes_on_the_results": {"notes": ["Within 1.5 eV of the Fermi level the density of states, per eV and atom and averaged over about 0.1 eV, is highest (1.86) at −1.30 eV. Within 1.5 eV of the Fermi level it is lowest (0.28) at −0.65 eV.", "The remaining notes are on the crystal's structure and ground state.", "Another structure of this formula, one from the Materials Project in space group P-3m1, lies 16 meV per atom below the crystal."]}, "run_times": {"this_property": ["Our DFT code, r²SCAN single point with density of states (6 atoms, 9×9×9 k-mesh, 16×16×16 k-mesh for the density of states, spin-polarised): 67 s on 4 vCPUs (AMD EPYC)."]}}